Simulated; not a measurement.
{"formula": "FrYbCl3", "space_group": "Pm-3m", "property": "lattice thermal conductivity", "of": {"temperature_K": 300}, "method": {"name": "the phonons' Boltzmann equation with three-phonon, four-phonon and isotope scattering, and wave-like tunnelling between branches, on forces from r²SCAN+rVV10", "program": "The DFT code, phono3py 4.13 and FourPhonon 1.3, with our own scripts for the force constants", "known_error": "In our tests near 300 K, some in PBEsol, crystals that were too anharmonic for this method or had imaginary modes came out at 0.3 to 4 times the measured value."}, "notes": ["The crystal is taken as perfectly ordered, and any mixing of its elements on one kind of site, as in a solid solution, would usually lower the conductivity, and greatly if their masses differ widely.", "Fr is taken as one isotope, and the defects that radioactive decay leaves in a real crystal, which lower its conductivity, are left out.", "Wavevectors q are in the reciprocal axes of the conventional cell.", "The vibrations are calculated without spin–orbit coupling, which can shift them with such heavy atoms.", "The remaining notes are on the crystal's structure and ground state.", "Nearly all the compounds of Fr from which the hull is built are copies of like elements' compounds, so a missing competing phase is likelier than usual.", "r²SCAN binds trivalent Yb too weakly, by about 0.6 eV for each Yb atom beyond its usual error, and divalent YbCl₂ by 0.4, in our tests against measurement.", "r²SCAN puts ytterbium's filled 4f states too high, so the real gap may be much wider than r²SCAN's.", "The ground state's two gaps alone don't show whether spin–orbit coupling has inverted the bands.", "With spin–orbit coupling a gap in r²SCAN+rVV10 is usually too narrow, unless the bands are inverted, so it needn't be nearer the real one than the gap without."], "caution": "Some of these results are doubtful; see the notes after them.", "values": {"conductivity_W_per_m_K": null}, "structure": {"cell": {"a": 5.383}, "sites": [["Fr", "1a", 0, 0, 0], ["Yb", "1b", 0.5, 0.5, 0.5], ["Cl", "3c", 0, 0.5, 0.5]], "relaxed_in": "r²SCAN+rVV10", "starting_structure": "a guess, made by putting other elements into another crystal's structure, with its cell estimated from like compounds, by learned potentials and a fit to DFT's volumes"}, "ground_state": {"method": "r²SCAN+rVV10", "program": "dft", "energy_above_hull_meV_per_atom": 0, "magnetic_order": "none"}, "notes_on_the_results": {"notes": ["The conductivity isn't settled, since at 300 K the calculated widths of its phonons are on average 9.9% of their frequencies, and we trust this perturbation theory only up to 8%. The fitted force constants give no imaginary phonon.", "The solution itself came to 0.87 W/(m K), as a mean over directions. That and the figures below may be far off, and count as no values. In our tests, crystals that were too anharmonic mostly came out at 0.4 to 0.9 times their measured conductivities, but CuI at 4 times. The force constants were fitted to the forces in 74 randomly displaced supercells, with Born charges found by perturbation theory with r²SCAN.", "The heat capacity is 1.29 MJ/(m³ K). In displacements as large as classical thermal motion's, the cubic forces are 24% of the harmonic ones. The strongest bonds set that figure, which says little of a loosely held atom. Over all the modes, most of which carry little heat, the phonons' widths are on average 9.9% of their frequencies. Four-phonon collisions make 31% of the scattering of those that carry the heat.", "Half of the heat is carried by phonons below 53 cm⁻¹, and nine tenths below 95, in a spectrum that reaches 280 and whose widest gap runs from 127 to 236. Half is carried by free paths of over 4.6 nm, in modes that hold 3.8% of the heat capacity. Half is carried by phonons that are faster than 1.9 km/s, and half by those that live longer than 2.6 ps. These medians follow whichever modes still carry the heat, so more scattering can raise them.", "By frequency, in steps of 20 cm⁻¹ from zero, the shares of the heat are 16, 17, 26, 12, 22 and 8%, with 1% above 120. By branch, counted from the lowest at each wavevector, the first 6 carry 10, 10, 12, 11, 17 and 7%, and the other 9 together 33%.", "These are the 8 modes with the largest shares of the heat on this mesh of 2,197 wavevectors, each with its number of equivalent wavevectors, its frequency, speed and lifetime, and their joint share: branch 3 at q = (1/13, 0, 0), ×6, 17 cm⁻¹, 3.1 km/s, 23 ps, 4.3%; branch 3 at q = (1/13, 1/13, 0), ×12, 20 cm⁻¹, 2.7 km/s, 15 ps, 3.7%; branch 5 at q = (6/13, 5/13, 1/13), ×48, 52 cm⁻¹, 2.1 km/s, 7.6 ps, 3.0%; branch 7 at q = (6/13, 5/13, 3/13), ×48, 81 cm⁻¹, 2.9 km/s, 2.9 ps, 2.4%; branch 2 at q = (1/13, 1/13, 0), ×12, 15 cm⁻¹, 2.0 km/s, 17 ps, 2.1%; branch 7 at q = (6/13, 5/13, 4/13), ×48, 94 cm⁻¹, 2.5 km/s, 3.5 ps, 2.0%; branch 5 at q = (6/13, 6/13, 1/13), ×24, 53 cm⁻¹, 2.1 km/s, 9.2 ps, 1.8%; branch 2 at q = (2/13, 1/13, 0), ×24, 20 cm⁻¹, 1.9 km/s, 8.8 ps, 1.6%. The modes nearest Γ also stand for the longer waves that the mesh misses, so their shares, and those of the lowest frequencies, depend on the mesh. The four-phonon rates are sampled at random, so the lifetime and share of a mode that is scattered mostly that way can be far off.", "It would be 48% higher without four-phonon scattering, 1% higher with one isotope of each element, and 2% lower by relaxation times, which treat every collision as resisting the flow. Tunnelling between modes gives 18% of it, or 0.16 W/(m K), which is left out of the shares of the heat above. Our own correction for the longest sound waves, which phono3py's mesh samples poorly, gives 5% of the conductivity. In grains of 100 nm, whose walls scatter every phonon, it is 0.80 W/(m K), or 92% as much. That includes 0.16 W/(m K) of tunnelling, which was calculated again with the walls' scattering added to the modes' widths. Of the heat in those grains, tunnelling aside, half is carried below 59 cm⁻¹ and nine tenths below 98, and the lowest three branches carry 28%. Tunnelling isn't calculated again for the mean values without four-phonon scattering and with one isotope of each element, but is held at 0.16 W/(m K).", "By the fitted force constants, the lowest optical mode at Γ is 46 cm⁻¹, with 53% of its kinetic energy on Fr and 38% on Yb; and the lowest mode of the waves that double the cell, at X, is 34 cm⁻¹, moving the atoms mostly across the wavevector, with 99% of its kinetic energy on Fr. Under 40 cm⁻¹ the fit can be off by tens of cm⁻¹, and can hide a weak instability. A mode can be low because its atoms are heavy, so these shares needn't show which atom is held most loosely.", "At 300 K its phonons are strongly damped. Heat then also shifts their frequencies, which is left out, and can change the value by a third or more.", "A separate calculation of its harmonic spectrum, by frozen waves, found no imaginary mode at its own wavevectors.", "The remaining notes are on the crystal's structure and ground state.", "The crystal's relaxation began in space group I4/mcm with 10 atoms in the primitive cell, and ended within 0.03 Å of the higher symmetry of space group Pm-3m."]}, "run_times": {"this_property": ["Drawing of randomly displaced supercells: 1 s on 4 vCPUs (AMD EPYC).", "r²SCAN+rVV10 single point, 56 runs: from 37 s (20 atoms, 18 k-points) to 12 min (30 atoms, 12 k-points) on 16 vCPUs, summing to 1.7 h.", "r²SCAN+rVV10 single point, 22 runs: from 1.9 min (20 atoms, 12 k-points) to 6.6 min (30 atoms, 6 k-points) on 4 vCPUs (AMD EPYC), summing to 62 min.", "r²SCAN DFPT permittivity and Born charges with their ground state (5 atoms, 128 k-points, 128-point k-mesh for the field's response in a reduced basis, 768-point k-mesh for the sum of the electric susceptibility): 46 s on 4 vCPUs (AMD EPYC).", "phono3py and FourPhonon, phonon Boltzmann transport with three-phonon scattering and randomly sampled four-phonon processes, after a fit of force constants to given forces (5 atoms, 2,197 three-phonon q-points): 68 s on 16 vCPUs (Intel Xeon).", "Together these used 32 vCPU-hours."]}}